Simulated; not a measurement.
{"formula": "SrMg2(AsO4)2", "space_group": "P-1", "property": "band gap under pressure", "method": {"name": "r²SCAN, from cells of slightly less and more volume with the shape and atoms relaxed, at 0 K", "program": "dft", "known_error": "In our tests of r²SCAN on nine mostly stiff crystals without moments, the gap's dE/d ln V was on average 1.0 eV from the measured one and its dE/dP 7 meV per GPa, though a soft crystal's error per GPa can be many times that."}, "notes": ["The remaining notes are on the crystal's structure and ground state.", "The gap in r²SCAN is typically 20 to 30% too narrow, by our tests."], "caution": "Some of these results are doubtful; see the notes after them.", "values": {"gap_slope_with_pressure_meV_per_GPa": null, "gap_slope_with_log_volume_eV": null, "least_direct_gap_slope_with_log_volume_eV": null, "hydrostatic_bulk_modulus_GPa": 56.5}, "structure": {"cell": {"a": 5.64, "b": 7.094, "c": 9.41, "alpha": 111.51, "beta": 100.95, "gamma": 98.58}, "sites": [["Sr", "2i", 0.2487, 0.2, 0.447], ["Mg", "2i", 0.1358, 0.8567, 0.0582], ["Mg", "2i", 0.4812, 0.3876, 0.1606], ["As", "2i", 0.103, 0.5779, 0.2579], ["As", "2i", 0.3455, 0.0238, 0.8019], ["O", "2i", 0.105, 0.9461, 0.8685], ["O", "2i", 0.1218, 0.399, 0.0833], ["O", "2i", 0.1562, 0.8178, 0.2614], ["O", "2i", 0.1706, 0.475, 0.7004], ["O", "2i", 0.2385, 0.9913, 0.6152], ["O", "2i", 0.3472, 0.5448, 0.3758], ["O", "2i", 0.4383, 0.1215, 0.1931], ["O", "2i", 0.4782, 0.7379, 0.0623]], "relaxed_in": "r²SCAN", "starting_structure": "a guess, made by putting other elements into another crystal's structure, and relaxing or resizing it with learned potentials"}, "ground_state": {"method": "r²SCAN", "program": "dft", "energy_above_hull_meV_per_atom": 0, "band_gap_eV": 4.46, "magnetic_order": "none"}, "notes_on_the_results": {"notes": ["With 2% less and more volume (steps of 0.02 in ln V), and the shape and atoms relaxed, the pressure changes by +1.08 and −1.18 GPa, which is a bulk modulus of 56.5 GPa. Each 1% of volume changes a by 0.06%, b by 0.83% and c by 0.30%, and the angles too.", "The r²SCAN gap changes by +16 meV when squeezed and by −34 meV when stretched. Those make no single slope. The squeezed side alone gives a dE/d ln V of −0.80 eV and the stretched side −1.70, and neither counts as a result.", "The least direct gap changes by +4 meV when squeezed and by −31 meV when stretched. Those make no single slope. The squeezed side alone gives a dE/d ln V of −0.18 eV and the stretched side −1.54, and neither counts as a result."]}, "run_times": {"this_property": ["r²SCAN relaxation in a fixed cell, 11 runs (26 atoms, 140 k-points): from 28 s (2 steps) to 59 s (6 steps) on 16 vCPUs (AMD EPYC), summing to 8.1 min.", "r²SCAN single point with band energies, 3 runs (26 atoms, 36 k-points): from 14 s (bands at 78 k-points) to 16 s (bands at 77 k-points) on 16 vCPUs (AMD EPYC), summing to 45 s.", "Together these used 2.4 vCPU-hours."]}}